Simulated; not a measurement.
{"formula": "YBiO3", "space_group": "R-3", "property": "relaxed structure and formation energy", "method": {"name": "r²SCAN", "program": "dft", "known_error": "On oxides and halides in our tests, it missed measured formation enthalpies by 0.07 eV per atom and volumes by 1% on average. Its competing phases and elements may have used any of our builds. Put on one zero, their energies agreed within 0.13 meV per atom in nine of ten, but about one magnetic run in fifty ended in another state."}, "notes": ["A learned potential took the relaxation's first steps, and DFT finished it. No distortion of lower symmetry was looked for, except any that an order of spins or orbitals brings, so the crystal may be unstable against one.", "The values with spin–orbit coupling rest on a further run, with no atom moved. All the others leave it out. In our tests on four compounds of Pb, formation energies lay 0.12 eV per atom below measured enthalpies on average without the coupling, and 0.03 below with it.", "The hull is built from a list of measured and predicted phases of these elements, in the same method. Most of those were relaxed by a learned potential and then loosely by DFT, which in a few left the potential's cell as it was.", "In our tests the cohesive energies of 22 transition metals missed by 0.4 eV per atom on average, and a compound carries its elements' errors in proportion.", "Without spin–orbit coupling, which lowers free atoms of Tl, Pb, Bi and Po, the cohesive energy is too high.", "The formation energy is relative to hcp Y (ferromagnetic in r²SCAN, unlike the real metal; the moments lower that metal by about 40 meV per Y atom), rhombohedral Bi and O₂ molecules.", "The relaxed crystal is itself among the listed phases, one from the Materials Project.", "With spin–orbit coupling a gap in r²SCAN is usually too narrow, so it needn't be nearer the real one than the gap without."], "values": {"formation_energy_eV_per_atom": -2.519, "energy_above_hull_meV_per_atom": 79, "cohesive_energy_eV_per_atom": 5.5, "band_gap_eV": 3.14, "gap_is_direct": false, "least_direct_gap_eV": 3.16, "density_g_per_cm3": 7.43, "volume_Å3_per_atom": 15.46, "magnetic_order": "none", "formation_energy_with_spin_orbit_eV_per_atom": -2.427, "band_gap_with_spin_orbit_eV": 2.91, "least_direct_gap_with_spin_orbit_eV": 2.93, "dimensions_of_bonding": 3, "is_polar": false, "nearest_neighbours_Å": {"Bi–O": 2.24, "Y–O": 2.24}, "neighbours": {"Y": "6 O (3 at 2.24 and 3 at 2.35 Å)", "Bi": "6 O (3 at 2.24 and 3 at 2.54 Å)", "O": "2 Y at 2.24 and 2.35 Å and 2 Bi at 2.24 and 2.54 Å"}, "shortest_distances_of_other_pairs_Å": {"Y–Bi": 3.22, "Bi–Bi": 3.55, "Y–Y": 3.57}, "lowest_mixture_of_other_formulas": [{"formula": "Y3Bi5O12", "space_group": "I-43m", "share_of_atoms": 0.8, "formation_energy_eV_per_atom": -2.28, "structure_is_by_analogy": true}, {"formula": "Y2O3", "space_group": "Ia-3", "share_of_atoms": 0.2, "formation_energy_eV_per_atom": -3.871, "structure_is_from": "the Materials Project"}], "energy_above_that_mixture_meV_per_atom": 79}, "measured": ["Measured on YBiO3 (defective fluorite-type cubic, Fm-3m): smallest direct gap 3.6 eV (film, spectroscopic ellipsometry and optical transmission)."], "structure": {"cell": {"a": 6.026, "c": 14.748}, "sites": [["Y", "6c", 0, 0, 0.1389], ["Bi", "6c", 0, 0, 0.3572], ["O", "18f", 0.0424, 0.2902, 0.7465]], "relaxed_in": "r²SCAN", "before_relaxation": {"source": "a calculated one from the Alexandria database", "space_group": "R-3", "cell": {"a": 6.034, "c": 15.189}, "sites": [["Y", "6c", 0, 0, 0.1406], ["Bi", "6c", 0, 0, 0.3561], ["O", "18f", 0.0324, 0.2926, 0.7487]]}}, "notes_on_the_results": {"notes": ["Through its 6 O, Y shares a face with 1 Bi, edges with 3 Y, and corners with 9 Bi. Through its 6 O, Bi shares a face with 1 Y, edges with 3 Bi, and corners with 9 Y.", "Another structure of this formula, one built by analogy in space group C2/c, lies 28 meV per atom below the crystal. That structure has a formation energy of −2.547 eV per atom and 16.4 Å³ per atom, and is listed with 20 atoms in its primitive cell. On its own mesh of k-points, that structure's gap is 3.5 eV in r²SCAN.", "No moments survive from a start with parallel spins.", "The band gap is indirect, from a point near k = (0, 0, 1.14) to the zone-boundary point k = (0, 0, 1.5). At their nearest, the two edges' k-points lie 0.15 Å⁻¹ apart. The least direct gap lies at the zone-boundary point k = (0, 0, 1.5). Here k is in the reciprocal axes of the conventional cell.", "Without spin–orbit coupling, a wide gap in r²SCAN of an oxide of Bi is typically within about 10% of the measured edge of absorption."]}, "run_times": {"relaxation_and_ground_state": ["The learned potential PET-MAD, first guess at the structure, which DFT may not use (10 atoms): 12 s on 4 vCPUs (AMD EPYC).", "r²SCAN single point, 3 runs (10 atoms): from 5 s (50 k-points) to 8 s (4×4×4 k-mesh, spin-polarised) on 4 vCPUs (AMD EPYC), summing to 20 s.", "r²SCAN relaxation (10 atoms, 4×4×4 k-mesh, 7 steps): 10 s on 4 vCPUs (AMD EPYC).", "r²SCAN single point with band energies, 3 runs (10 atoms, 4×4×4 k-mesh): from 6 s (bands at 12 k-points) to 10 s (bands at 81 k-points) on 4 vCPUs (AMD EPYC), summing to 22 s.", "r²SCAN+SOC single point with band energies, 2 runs (10 atoms, 50 k-points): 7 s (with a search for the band edges over many further k-points) and 9 s (bands at 10 k-points) on 16 vCPUs (AMD EPYC).", "Together these used 8.5 vCPU-minutes."]}}